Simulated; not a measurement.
{"formula": "Ba3Sb2", "space_group": "I-42d", "property": "electric field gradients and quadrupole couplings", "method": {"name": "r²SCAN+rVV10", "program": "dft", "known_error": "In our tests on 74 crystals, 83 quadrupole couplings of various elements lay typically 10% from the measured ones, and within 25% four times in five, though small ones can be far off."}, "notes": ["The gradients are for atoms at rest. Vzz is the tensor's principal value of largest size. A coupling is the size of eQVzz/h, for the isotope's tabulated quadrupole moment Q (Stone, IAEA, INDC(NDS)-0833, 2021). A site's number counts its element's sites in the structure's order.", "Spin–orbit coupling is left out, which can move the gradients at and beside Sb. In our tests it moved some heavy elements' by next to nothing, and Bi's in Bi₂Se₃ by over half.", "The remaining notes are on the crystal's structure and ground state.", "The ground state's band edges weren't searched for again with spin–orbit coupling, so its gap with that may be too wide. The ground state's two gaps alone don't show whether spin–orbit coupling has inverted the bands.", "With spin–orbit coupling a gap in r²SCAN+rVV10 is usually too narrow, unless the bands are inverted, so it needn't be nearer the real one than the gap without."], "caution": "Some of these results are doubtful; see the notes after them.", "structure": {"cell": {"a": 10.502, "c": 31.499}, "sites": [["Ba", "16e", 0.0685, 0.1814, 0.0663], ["Ba", "16e", 0.0729, 0.1866, 0.3921], ["Ba", "16e", 0.0841, 0.1584, 0.7326], ["Sb", "8c", 0, 0, 0.1654], ["Sb", "8d", 0.3794, 0.25, 0.125], ["Sb", "16e", 0.1403, 0.2425, 0.2885]], "relaxed_in": "r²SCAN+rVV10", "starting_structure": "a guess, made by putting other elements into another crystal's structure, and relaxing or resizing it with learned potentials"}, "values": {"sites": {"Ba1": {"Vzz_1e21_V_per_m2": -4.96, "asymmetry": 0.58, "isotope": "137Ba", "quadrupole_coupling_size_MHz": 28.3, "highest_NQR_line_MHz": 14.9}, "Ba2": {"Vzz_1e21_V_per_m2": 10.3, "asymmetry": 0.35, "isotope": "137Ba", "quadrupole_coupling_size_MHz": 59.0, "highest_NQR_line_MHz": 30.1}, "Ba3": {"Vzz_1e21_V_per_m2": 13.1, "asymmetry": 0.73, "isotope": "137Ba", "quadrupole_coupling_size_MHz": 75.0, "highest_NQR_line_MHz": 40.7}, "Sb1": {"Vzz_1e21_V_per_m2": 6.25, "asymmetry": 0.12, "Vzz_axis": "along c", "isotope": "121Sb", "quadrupole_coupling_size_MHz": 82.0, "highest_NQR_line_MHz": 24.5}, "Sb2": {"Vzz_1e21_V_per_m2": -6.63, "asymmetry": 0.99, "isotope": "121Sb", "quadrupole_coupling_size_MHz": 87.1, "highest_NQR_line_MHz": 23.1}, "Sb3": {"Vzz_1e21_V_per_m2": 8.46, "asymmetry": 0.57, "Vzz_axis": "at 75° to its shortest bond (to Ba)", "isotope": "121Sb", "quadrupole_coupling_size_MHz": 111, "highest_NQR_line_MHz": 31.6}}}, "ground_state": {"method": "r²SCAN+rVV10", "program": "dft", "energy_above_hull_meV_per_atom": 0, "magnetic_order": "none"}, "notes_on_the_results": {"notes": ["By Löwdin's projections, Sb1's p orbital along the axis of Vzz holds 1.31 electrons, and the two across it 1.34 each on average; Sb2's p orbital along the axis of Vzz holds 1.35 electrons, and the two across it 1.33 each on average; Sb3's p orbital along the axis of Vzz holds 1.32 electrons, and the two across it 1.33 each on average. These counts move charge from anions to cations, so they compare only between sites with like neighbours, and to about 0.03 electron. In our tests an imbalance of under 0.2 electron followed the gradient poorly.", "Where the asymmetry is near 1, Vzz's sign and axis say little.", "The remaining notes are on the crystal's structure and ground state.", "In r²SCAN+rVV10, a gap as narrow as this crystal's is often half the real one, or less."]}, "run_times": {"this_property": ["r²SCAN+rVV10 single point with electric field gradients (40 atoms, 32 k-points): 99 s on 16 vCPUs (Intel Xeon).", "r²SCAN+rVV10 single point (40 atoms, 32 k-points): 3.4 min on 16 vCPUs (Intel Xeon).", "Together these used 81 vCPU-minutes."]}}